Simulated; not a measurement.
{"formula": "BaCaAmSbO6", "space_group": "C2/c", "property": "electric field gradients and quadrupole couplings", "method": {"name": "r²SCAN", "program": "dft", "known_error": "In our tests on 74 crystals, none a known magnet or with a U, 83 quadrupole couplings lay typically 10% from the measured ones, but small ones can be far off, and in four salts with nearly degenerate d orbitals Fe's Mössbauer splittings were mostly 1.6 to 3 times too large."}, "notes": ["The gradients are for atoms at rest. Vzz is the tensor's principal value of largest size. A coupling is the size of eQVzz/h, for the isotope's tabulated quadrupole moment Q (Stone, IAEA, INDC(NDS)-0833, 2021). A site's number counts its element's sites in the structure's order.", "Spin–orbit coupling is left out, which can move the gradients at and beside Am and Sb. In our tests it moved some heavy elements' by next to nothing, and Bi's in Bi₂Se₃ by over half.", "The gradients are those of the magnetic state, whose order, uneven filling of the orbitals or slight distortion can give a site a gradient or an asymmetry that the structure's symmetry forbids. Where it makes a site's atoms differ, the largest is given. An NQR line leaves out the hyperfine field of that order, which would split it.", "The remaining notes are on the crystal's structure and ground state.", "Nearly all the compounds of Am from which the hull is built are copies of like elements' compounds, so a missing competing phase is likelier than usual.", "A partly filled 5f shell has several states in r²SCAN, and a calculation can end in one that is up to 0.1 eV per atom above the lowest, with another gap and another ranking of the magnetic orders. In our tests against measurement, r²SCAN bound trivalent americium too weakly, by about 0.8 eV for each Am atom, and tetravalent by 0.4. So it can make americium divalent where it really isn't.", "The ground state's moments on americium are the spins alone, without the orbital moments that spin–orbit coupling brings. In trivalent americium, the usual kind, the orbital moment cancels the spin, so americium may really have no moment.", "r²SCAN puts the filled 5f levels of americium too high and the empty ones too low, so the real gap may be much wider than r²SCAN's, as it was by 1.5 to 2 eV in our tests of three dioxides.", "With spin–orbit coupling a gap in r²SCAN is usually too narrow, so it needn't be nearer the real one than the gap without.", "r²SCAN can choose the wrong magnetic order, or give one to a crystal that really has none."], "caution": "Some of these results are doubtful; see the notes after them.", "structure": {"cell": {"a": 8.426, "b": 8.295, "c": 8.484, "beta": 90.2}, "sites": [["Ba", "4e", 0, 0.0154, 0.25], ["Ca", "4e", 0, 0.5161, 0.25], ["Am", "4c", 0.25, 0.25, 0], ["Sb", "4d", 0.25, 0.25, 0.5], ["O", "8f", 0.0231, 0.3027, 0.4425], ["O", "8f", 0.1941, 0.2747, 0.7295], ["O", "8f", 0.2018, 0.0165, 0.5051]], "relaxed_in": "r²SCAN", "starting_structure": "a guess, made by putting other elements into another crystal's structure, with its cell estimated from like compounds, by learned potentials and a fit to DFT's volumes"}, "values": {"sites": {"Ba": {"Vzz_1e21_V_per_m2": -8.29, "asymmetry": 0.83, "isotope": "137Ba", "quadrupole_coupling_size_MHz": 47.3, "highest_NQR_line_MHz": 26.2}, "Ca": {"Vzz_1e21_V_per_m2": -4.49, "asymmetry": 0.32, "isotope": "43Ca", "quadrupole_coupling_size_MHz": 4.43, "highest_NQR_line_MHz": 0.94}, "Am": {"Vzz_1e21_V_per_m2": null}, "Sb": {"Vzz_1e21_V_per_m2": -2.41, "asymmetry": 0.29, "Vzz_axis": "at 19° to its shortest bond (to O)", "isotope": "121Sb", "quadrupole_coupling_size_MHz": 31.7, "highest_NQR_line_MHz": 9.35}, "O1": {"Vzz_1e21_V_per_m2": 7.7, "asymmetry": 0.04, "isotope": "17O", "quadrupole_coupling_size_MHz": 4.76, "highest_NQR_line_MHz": 1.43}, "O2": {"Vzz_1e21_V_per_m2": 7.26, "asymmetry": 0.08, "isotope": "17O", "quadrupole_coupling_size_MHz": 4.5, "highest_NQR_line_MHz": 1.35}, "O3": {"Vzz_1e21_V_per_m2": 7.44, "asymmetry": 0.09, "isotope": "17O", "quadrupole_coupling_size_MHz": 4.61, "highest_NQR_line_MHz": 1.38}}}, "ground_state": {"method": "r²SCAN", "program": "dft", "energy_above_hull_meV_per_atom": 68, "magnetic_order": "ferromagnetic"}, "notes_on_the_results": {"notes": ["In 10²¹ V/m², Vzz comes out as −11.5 (asymmetry 0.71) at Am. That isn't given as a value, since the f shell may be partly filled, and this calculation can't be relied on for which of its orbitals are filled.", "By Löwdin's projections, Sb's p orbital along the axis of Vzz holds 0.60 electrons, and the two across it 0.60 each on average. These counts move charge from anions to cations, so they compare only between sites with like neighbours, and to about 0.03 electron. In our tests an imbalance of under 0.2 electron followed the gradient poorly.", "Where the asymmetry is near 1, Vzz's sign and axis say little.", "The remaining notes are on the crystal's structure and ground state.", "The crystal's relaxation began in space group P-1 with 20 atoms in the primitive cell, and ended within 0.03 Å of the higher symmetry of space group C2/c."]}, "run_times": {"this_property": ["r²SCAN single point with electric field gradients (20 atoms, 192 k-points, spin-polarised): 3.3 min on 16 vCPUs (Intel Xeon).", "r²SCAN single point (20 atoms, 192 k-points, spin-polarised): 3.7 min on 16 vCPUs (Intel Xeon).", "Together these used 1.9 vCPU-hours."]}}